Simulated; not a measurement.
{"material": "amorphous Si₈₃Mg₁₀Sr₇ oxide", "family": "silicate glasses and oxynitrides", "design": {"base": "Si", "second": "Mg", "second_percent": 10, "third": "Sr", "third_percent": 7, "fourth": null, "fourth_percent": 0, "nitrogen": 0}, "nominal_atomic_percent": {"Mg": 3.53, "O": 64.66, "Si": 29.33, "Sr": 2.47}, "method": "One cell of this glass, which learned potentials quenched from the melt and DFT then relaxed. One cell's values scatter about the glass's. Springs kept the hot anions from pairing. So fast a quench leaves more disorder than a real glass has, and the composition may really crystallise or unmix. VASP then calculated the cells in r²SCAN+rVV10 at one k-point, without spin. A cell counts as relaxed if no force is over 0.15 eV/Å. A learned potential proposes how the ions follow a strain or a field, and directions in which it slides are pinned. That can leave one cell's modulus a fifth too high. The moduli are Voigt's averages, an upper bound. Neighbours are counted within 1.32 times the cation's usual distance to its three nearest anions, and their means are over the cations. The mean bond length averages each kind of bond's median. The formation energy is from the elements' crystals and molecules, whose runs had their own cutoff and k-meshes, with no correction. The electrons' responses are plain r²SCAN's. The spectrum is of independent electrons on a finer mesh, with the empty bands raised by HSE06's shift. Tauc's line is fitted where α is 30,000 to 200,000 per cm, and no gap is given where it ends well below the cells' lowest transitions. The index is at 633 nm, from ε∞ in a finite field, with that spectrum's dispersion.", "check_against_measurements": {"summary": "Against measurements on dense films and bulk glasses of oxides and oxynitrides, this method's mean error, and its root-mean-square error in a change, were: density 1% low and 5% (45 cases); Young's modulus 18% low and 21% (29 cases); index 1% high and 3% (34 cases); dielectric constant κ 3% low and 37% (76 cases); Tauc gap 13% low and 23% (31 cases, and 1 with no value). Over amorphous materials of all sorts, they were 1% high and 2% for 50 bond lengths, and 1% high and 13% for 53 coordination numbers. No formation energy or thermal conductivity was compared.", "properties": {"density": {"bar": "met", "least_change_taken_as_resolved": "12%"}, "Young's modulus": {"bar": "missed, with an error in a change of 21% (23% among films), against a bar of 11% and 64% for predicting no change", "least_change_taken_as_resolved": "26%"}, "refractive index": {"bar": "missed, with an error in a change of 4.1% among films, against a bar of 3.5% and 19% for predicting no change", "least_change_taken_as_resolved": "7%"}, "dielectric constant κ": {"bar": "missed, with an error in a change of 37% (45% among films), against a bar of 15% and 90% for predicting no change", "least_change_taken_as_resolved": "57%"}, "Tauc gap": {"bar": "missed, with an error in a change of 23%, against a bar of 9% and 39% for predicting no change", "least_change_taken_as_resolved": "26%"}, "mean bond length": {"bar": "missed, with an error in a change of 2.7% among films, against a bar of 2% and 22% for predicting no change", "least_change_taken_as_resolved": "4%"}, "mean coordination number": {"bar": "missed, with an error in a change of 13% (15% among films), against a bar of 10% and 69% for predicting no change", "least_change_taken_as_resolved": "17%"}}}, "atoms_in_the_cell": {"Mg": 4, "O": 64, "Si": 29, "Sr": 2}, "density_g_per_cm3": 2.425, "youngs_modulus_gpa": 62.108, "mean_coordination": 4.114, "mean_bond_length_angstrom": 1.732, "formation_energy_ev_per_atom": -3.011, "static_dielectric_constant": 4.803, "refractive_index": 1.496, "tauc_gap_ev": 6.818, "bulk_modulus_gpa": 36.744, "shear_modulus_gpa": 25.49, "electronic_dielectric_constant": 2.212, "hse06_gap_between_levels_at_gamma_ev": 5.823, "failures": [], "structure_from_the_learned_potential": {"cubic_cell_side_angstrom": 11.302, "positions_angstrom": {"Mg": [[4.028, 10.574, 10.457], [9.804, 10.767, 7.542], [8.118, 8.262, 8.462], [6.581, 9.429, 10.662]], "O": [[5.962, 5.123, 0.511], [0.342, 11.032, 1.625], [5.693, 5.667, 9.182], [7.597, 9.865, 4.185], [1.648, 7.908, 3.745], [9.098, 11.218, 2.533], [5.658, 7.956, 4.488], [10.932, 8.908, 0.026], [4.021, 3.762, 1.847], [6.399, 9.159, 8.695], [6.504, 7.452, 10.893], [8.781, 6.502, 8.807], [2.837, 3.283, 4.192], [10.42, 2.043, 1.621], [3.91, 6.484, 10.882], [5.391, 6.96, 6.826], [5.339, 9.638, 6.363], [6.588, 0.193, 7.578], [5.405, 3.081, 4.546], [9.448, 8.96, 6.998], [4.515, 4.458, 7.269], [4.556, 10.026, 3.003], [1.471, 7.325, 1.247], [4.086, 10.516, 8.488], [6.488, 8.533, 2.171], [10.325, 7.871, 4.675], [9.939, 6.899, 2.145], [1.739, 7.793, 10.025], [11.019, 6.387, 10.789], [6.487, 2.729, 7.06], [10.287, 2.924, 5.462], [3.281, 8.181, 5.744], [9.64, 11.286, 0.027], [11.217, 0.659, 6.771], [1.362, 1.746, 0.283], [7.343, 1.969, 9.408], [2.306, 10.315, 4.438], [10.756, 4.733, 8.745], [4.008, 0.923, 4.204], [2.163, 10.767, 10.807], [8.578, 9.156, 10.239], [5.761, 0.164, 10.456], [9.882, 5.319, 4.29], [7.939, 3.601, 4.625], [3.884, 2.157, 6.468], [7.156, 1.21, 3.78], [3.883, 7.677, 2.221], [4.822, 9.378, 0.39], [11.135, 3.831, 11.174], [3.342, 6.567, 8.322], [1.303, 3.585, 2.095], [2.774, 0.273, 2.007], [10.804, 6.727, 7.045], [0.798, 8.92, 6.16], [5.599, 2.574, 0.124], [6.658, 3.416, 2.334], [8.004, 7.186, 3.905], [9.311, 0.41, 5.06], [1.832, 5.138, 9.957], [4.775, 2.273, 8.978], [2.562, 5.616, 3.011], [9.016, 4.806, 6.75], [10.732, 10.362, 9.136], [8.89, 1.425, 7.323]], "Si": [[5.55, 10.236, 7.858], [1.987, 8.826, 5.013], [4.769, 5.92, 7.881], [5.875, 1.71, 10.108], [8.25, 0.015, 3.897], [6.998, 8.416, 3.72], [0.231, 4.979, 10.126], [9.789, 5.72, 7.857], [4.902, 8.891, 1.889], [5.517, 6.245, 10.704], [7.35, 1.593, 7.825], [10.044, 1.468, 6.071], [0.405, 2.832, 0.997], [4.912, 2.913, 7.486], [2.702, 4.045, 2.763], [10.616, 8.119, 6.231], [9.975, 9.936, 10.475], [3.995, 2.373, 4.856], [3.363, 11.013, 3.402], [9.278, 4.211, 5.269], [2.715, 6.504, 9.797], [1.673, 0.231, 0.813], [6.813, 2.801, 3.823], [5.523, 3.731, 1.223], [9.592, 6.818, 3.664], [10.184, 0.429, 1.479], [0.634, 7.676, 11.241], [2.402, 7.138, 2.543], [4.894, 8.181, 5.87]], "Sr": [[8.661, 6.706, 0.223], [1.656, 10.817, 8.209]]}}, "structure_relaxed_by_dft": {"cubic_cell_side_angstrom": 11.306, "positions_angstrom": {"Mg": [[4.011, 10.552, 10.449], [9.797, 10.77, 7.491], [8.106, 8.264, 8.441], [6.566, 9.423, 10.66]], "O": [[5.911, 5.097, 0.533], [0.304, 11.008, 1.609], [5.696, 5.665, 9.211], [7.599, 9.867, 4.214], [1.664, 7.911, 3.753], [9.088, 11.23, 2.563], [5.689, 7.942, 4.499], [10.908, 8.915, 11.275], [3.998, 3.713, 1.868], [6.371, 9.134, 8.701], [6.508, 7.443, 10.938], [8.805, 6.522, 8.807], [2.828, 3.352, 4.234], [10.409, 2.029, 1.607], [3.907, 6.517, 10.887], [5.425, 6.955, 6.837], [5.35, 9.639, 6.362], [6.631, 0.162, 7.599], [5.4, 3.095, 4.577], [9.462, 8.947, 6.995], [4.532, 4.457, 7.282], [4.579, 10.05, 3.013], [1.492, 7.443, 1.23], [4.08, 10.535, 8.476], [6.503, 8.559, 2.176], [10.348, 7.868, 4.682], [9.99, 6.936, 2.131], [1.736, 7.81, 9.99], [11.059, 6.388, 10.805], [6.481, 2.701, 7.062], [10.288, 2.932, 5.439], [3.305, 8.161, 5.745], [9.591, 11.278, 0.036], [11.235, 0.676, 6.768], [1.35, 1.705, 0.274], [7.337, 1.966, 9.424], [2.338, 10.316, 4.467], [10.766, 4.733, 8.758], [3.968, 0.978, 4.162], [2.139, 10.722, 10.805], [8.557, 9.168, 10.208], [5.755, 0.136, 10.438], [9.897, 5.326, 4.269], [7.934, 3.63, 4.629], [3.873, 2.157, 6.476], [7.158, 1.216, 3.84], [3.902, 7.69, 2.248], [4.816, 9.378, 0.392], [11.18, 3.826, 11.179], [3.367, 6.583, 8.317], [1.295, 3.521, 2.119], [2.742, 0.213, 2.004], [10.844, 6.728, 7.06], [0.815, 8.919, 6.17], [5.579, 2.542, 0.135], [6.637, 3.378, 2.344], [8.038, 7.198, 3.881], [9.31, 0.388, 5.106], [1.852, 5.15, 9.948], [4.77, 2.269, 8.988], [2.52, 5.624, 2.919], [9.041, 4.826, 6.741], [10.7, 10.42, 9.116], [8.901, 1.455, 7.33]], "Si": [[5.551, 10.236, 7.861], [2.012, 8.821, 5.026], [4.793, 5.919, 7.894], [5.867, 1.693, 10.117], [8.247, 0.015, 3.933], [7.018, 8.419, 3.722], [0.252, 4.98, 10.134], [9.812, 5.727, 7.862], [4.914, 8.906, 1.899], [5.513, 6.239, 10.738], [7.362, 1.587, 7.841], [10.054, 1.486, 6.076], [0.405, 2.802, 0.994], [4.912, 2.905, 7.493], [2.679, 4.043, 2.768], [10.642, 8.113, 6.236], [9.947, 9.961, 10.449], [3.977, 2.405, 4.866], [3.367, 11.022, 3.406], [9.288, 4.228, 5.256], [2.725, 6.524, 9.786], [1.648, 0.187, 0.807], [6.806, 2.808, 3.85], [5.497, 3.697, 1.239], [9.627, 6.829, 3.648], [10.156, 0.417, 1.481], [0.642, 7.711, 11.22], [2.404, 7.167, 2.524], [4.919, 8.173, 5.877]], "Sr": [[8.71, 6.784, 0.196], [1.64, 10.855, 8.223]]}}, "run_times": ["melt and quench on the learned potential PET-MAD-S 1.6 (with VASP's single points, to correct its pressure), 6 runs (99 atoms): 6,305 to 6,768 s each on 4 vCPUs (AMD EPYC).", "r²SCAN+rVV10 relaxation in VASP, 6 runs (99 atoms): 250 to 1,508 s each on 16 vCPUs (AMD EPYC, Intel Xeon).", "r²SCAN response to a field in VASP, 4 runs (99 atoms): 1,379 to 2,294 s each on 16 vCPUs (AMD EPYC).", "r²SCAN response to a field in VASP (again, by damped steps, as the Born charges had missed their sum rule), 2 runs (99 atoms): 2,417 to 2,429 s each on 16 vCPUs (AMD EPYC).", "r²SCAN+rVV10 force constants in VASP, 4 runs (99 atoms): 551 to 899 s each on 16 vCPUs (AMD EPYC).", "r²SCAN+rVV10 elastic constants in VASP, 6 runs (99 atoms): 697 to 1,144 s each on 16 vCPUs (AMD EPYC, Intel Xeon).", "HSE06 levels in VASP, 4 runs (99 atoms): 133 to 307 s each on 16 vCPUs (AMD EPYC).", "r²SCAN optical spectrum in VASP, 4 runs (99 atoms): 466 to 853 s each on 16 vCPUs (AMD EPYC)."]}